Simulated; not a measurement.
{"formula": "FePdAgAu", "space_group": "P4mm", "property": "relaxed structure and formation energy", "method": {"name": "r²SCAN", "program": "dft", "known_error": "On magnetic metals in our tests, it missed measured formation enthalpies by 0.08 eV per atom and volumes by 2% on average. Its competing phases and elements may have used any of our builds. Put on one zero, their energies agreed within 0.13 meV per atom in nine of ten, but about one magnetic run in fifty ended in another state."}, "notes": ["A learned potential took the relaxation's first steps, and DFT finished it. No distortion of lower symmetry was looked for, except any that an order of spins or orbitals brings, so the crystal may be unstable against one.", "The values with spin–orbit coupling rest on a further run, with no atom moved and the spins started along c. All the others leave it out.", "The hull is built from a list of measured and predicted phases of these elements, in the same method. Most of those were relaxed by a learned potential and then loosely by DFT, which in a few left the potential's cell as it was.", "In our tests the cohesive energies of 22 transition metals missed by 0.4 eV per atom on average, and a compound carries its elements' errors in proportion.", "The states at the Fermi level are averaged over about 0.1 eV.", "Our list of phases has no other structure of this formula, so none was compared.", "r²SCAN puts the magnetic metals Cr, Fe and Co too low in energy beside many of their compounds, so one that has been made can seem unstable, most of all where that element is among its competing phases. In our tests, the formation energies of CoSb, Co₂P, Zr₂Co, HfCo₂, FeGe, FeSi and Cr₃Si lay about 0.1 to 0.2 eV per atom above measured ones, but those of Pt's alloys with Cr or Fe (CrPt₃, FePt, FePt₃ and Fe₃Pt) lay about as far below.", "r²SCAN can give a metal moments that are too large, or that the real one lacks, and can choose the wrong order."], "structure": {"cell": {"a": 2.824, "c": 7.806}, "sites": [["Fe", "1a", 0, 0, 0], ["Pd", "1b", 0.5, 0.5, 0.2182], ["Ag", "1a", 0, 0, 0.4812], ["Au", "1b", 0.5, 0.5, 0.759]], "relaxed_in": "r²SCAN", "before_relaxation": {"source": "a calculated one from the Alexandria database", "space_group": "P4mm", "cell": {"a": 2.863, "c": 7.782}, "sites": [["Fe", "1a", 0, 0, 0], ["Pd", "1b", 0.5, 0.5, 0.2152], ["Ag", "1a", 0, 0, 0.4805], ["Au", "1b", 0.5, 0.5, 0.7599]]}}, "values": {"formation_energy_eV_per_atom": -0.048, "energy_above_hull_meV_per_atom": 60, "cohesive_energy_eV_per_atom": 3.81, "band_gap_eV": 0.0, "states_at_fermi_level_per_eV_per_atom": 0.54, "unenhanced_sommerfeld_coefficient_mJ_per_K2_per_mol_of_atoms": 1.28, "density_g_per_cm3": 12.46, "volume_Å3_per_atom": 15.56, "magnetic_order": "ferromagnetic", "kind_of_order_is_decided_in_this_method": true, "net_moment_μB_per_formula_unit": 3.49, "formation_energy_with_spin_orbit_eV_per_atom": -0.054, "band_gap_with_spin_orbit_eV": 0.0, "states_at_fermi_level_with_spin_orbit_per_eV_per_atom": 0.56, "dimensions_of_bonding": 3, "is_polar": true, "nearest_neighbours_Å": {"Fe–Pd": 2.62, "Fe–Au": 2.74, "Ag–Ag": 2.82}, "neighbours": {"Fe": "4 Pd at 2.62 Å, 4 Au at 2.74 Å and 4 Fe at 2.82 Å [cuboctahedron]", "Pd": "4 Fe at 2.62 Å, 4 Pd at 2.82 Å and 4 Ag at 2.86 Å [cuboctahedron]", "Ag": "4 Ag at 2.82 Å, 4 Pd at 2.86 Å and 4 Au at 2.95 Å [cuboctahedron]", "Au": "4 Fe at 2.74 Å, 4 Au at 2.82 Å and 4 Ag at 2.95 Å [cuboctahedron]"}, "shortest_distances_of_other_pairs_Å": {"Pd–Au": 3.58, "Fe–Ag": 3.76}, "lowest_mixture_of_other_formulas": [{"formula": "PdAg6Au5", "space_group": "Immm", "share_of_atoms": 0.353, "formation_energy_eV_per_atom": -0.095, "structure_is_from": "Alexandria"}, {"formula": "FePd2Au", "space_group": "P4/mmm", "share_of_atoms": 0.294, "formation_energy_eV_per_atom": -0.16, "structure_is_from": "OQMD"}, {"formula": "Fe3Pd", "space_group": "P4/nmm", "share_of_atoms": 0.235, "formation_energy_eV_per_atom": -0.07, "structure_is_from": "our own calculations"}, {"formula": "PdAg5Au2", "space_group": "Pbam", "share_of_atoms": 0.118, "formation_energy_eV_per_atom": -0.09, "structure_is_from": "Alexandria"}], "energy_above_that_mixture_meV_per_atom": 60}, "notes_on_the_results": {"notes": ["The formation energy is relative to ferromagnetic bcc Fe, fcc Pd (ferromagnetic in r²SCAN, unlike the real metal; the moments lower that metal by about 10 meV per Pd atom), fcc Ag and fcc Au."]}, "run_times": {"relaxation_and_ground_state": ["The learned potential PET-OMat, first guess at the structure, which DFT may not use (4 atoms): 9 s on 4 vCPUs (AMD EPYC).", "r²SCAN single point, 12 runs: from 7 s (4 atoms, 726 k-points, light settings) to 47 s (8 atoms, 676 k-points, spin-polarised) on 4 vCPUs (AMD EPYC), summing to 3.7 min.", "r²SCAN single point, 6 runs (16 atoms, spin-polarised): from 17 s (196 k-points, light settings) to 55 s (1,156 k-points) on 16 vCPUs (AMD EPYC), summing to 3.5 min.", "r²SCAN relaxation (4 atoms, 588 k-points, spin-polarised, 5 steps): 23 s on 4 vCPUs (AMD EPYC).", "r²SCAN relaxation, 5 runs (spin-polarised): from 25 s (8 atoms, 676 k-points, 5 steps) to 2.3 min (16 atoms, 1,156 k-points, 5 steps) on 16 vCPUs (AMD EPYC), summing to 5.0 min.", "r²SCAN single point, 2 runs (8 atoms, spin-polarised): 63 s (720 k-points) and 70 s (384 k-points, light settings) on 4 vCPUs (AMD EPYC).", "r²SCAN relaxation (8 atoms, 294 k-points, spin-polarised, 7 steps): 49 s on 16 vCPUs (AMD EPYC).", "r²SCAN single point with band energies (4 atoms, 4,624 k-points, bands at 313 k-points, spin-polarised): 26 s on 16 vCPUs (AMD EPYC).", "r²SCAN single point with density of states (4 atoms, 2,250 k-points, spin-polarised): 34 s on 4 vCPUs (AMD EPYC).", "r²SCAN+SOC single point with density of states (4 atoms, 2,250 k-points): 38 s on 16 vCPUs (AMD EPYC).", "Together these used 3.2 vCPU-hours."]}}